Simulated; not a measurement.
{"formula": "Ni2AuSn", "space_group": "Pmmn", "property": "Mössbauer parameters", "of": {"nucleus": "119Sn"}, "method": {"name": "r²SCAN", "program": "dft", "known_error": "In our tests its isomer shifts missed 27 measured ones by 0.12 mm/s on average, and its splittings were typically a quarter off, and too large for tin(II)."}, "notes": ["The parameters are for atoms at rest. Velocities are for the γ ray of 23.87 keV. The splitting has the sign of eQVzz, for the excited level's tabulated quadrupole moment Q of −132 mb (Stone, IAEA, INDC(NDS)-0833, 2021).", "The isomer shift is against CaSnO₃ or SnO₂, from the density at the nucleus by a straight line that is fitted to the measured shifts of 27 sites. How well it ranks similar crystals hasn't been tested.", "Spin–orbit coupling is left out, which can move the gradients at and beside Au and Sn. In our tests it moved some heavy elements' by next to nothing, and Bi's in Bi₂Se₃ by over half."], "values": {"sites": {"Sn": {"isomer_shift_mm_per_s": 1.42, "quadrupole_splitting_mm_per_s": -0.12, "Vzz_1e21_V_per_m2": 1.37, "asymmetry": 0.4, "Vzz_axis": "along b"}}}, "structure": {"origin_choice": 2, "cell": {"a": 4.389, "b": 5.907, "c": 4.454}, "sites": [["Ni", "4e", 0.25, 0.0002, 0.2089], ["Au", "2a", 0.25, 0.25, 0.7164], ["Sn", "2b", 0.25, 0.75, 0.7233]], "relaxed_in": "r²SCAN", "starting_structure": "a calculated one from the Alexandria database"}, "ground_state": {"method": "r²SCAN", "program": "dft", "energy_above_hull_meV_per_atom": 76, "magnetic_order": "none"}, "notes_on_the_results": {"notes": ["By Löwdin's projections, Sn's valence shell holds 1.47 s and 3.17 p electrons, of which the p orbital along the axis of Vzz holds 1.04 electrons, and the two across it 1.06 each on average. These counts move charge from anions to cations, so they compare only between sites with like neighbours, and to about 0.03 electron. In our tests an imbalance of under 0.2 electron followed the gradient poorly. In a few test crystals an s electron was worth about +3.6 mm/s of shift, and a p electron −0.4."]}, "run_times": {"this_property": ["r²SCAN single point with electric field gradients, 2 runs (8 atoms): 9 s (1,600 k-points) and 60 s (3,380 k-points) on 16 vCPUs.", "r²SCAN single point (8 atoms, 768 k-points): 64 s on 4 vCPUs (Intel Xeon).", "Together these used 23 vCPU-minutes."]}}